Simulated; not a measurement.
{"formula": "LaCuF5", "space_group": "C2/c", "property": "orbital make-up of the electronic states", "method": {"name": "r²SCAN+U (U = 3 eV on Cu), with Löwdin's projections of the states", "program": "our DFT code", "known_error": "In our tests on eleven compounds of Cr to Ni, VASP's U, which acts on other orbitals than our DFT code's, gave the d states 1 to 9 points more of the valence edge, in one made the lowest empty state another band's, and moved the d states' centre up by up to 0.4 eV and the anion's p down by up to 0.6 in the five where those were compared, while another choice of orbitals often changes a share by 10 to 60% of itself."}, "notes": ["Our DFT code projects the states on free atoms' orbitals, made orthogonal by Löwdin's method, and our own script averages over energy, so counts and shares are approximate.", "A shell's centre is the mean energy of the middle 80% of its filled states, over all its element's atoms, and its marks are the means around their 10% and 90% points. Its count includes its share of the bonds, so a formally empty shell has one too.", "What a shell has below the lowest energy that is counted, as in the 2s bands of N, O and F, is left out, so its count can be short.", "Energies are from the valence-band top, and states are counted down to −12 eV. A shell may have gaps between its marks, so its centre is a mean and needn't be a level. Weight in a distant band can pull a mark far out, and the centre too.", "The U lowers the filled states of the shell that it acts on and raises the empty ones, so these figures depend on its size.", "The shares of the highest filled and the lowest empty state are means over any states that are degenerate with them. Those within 0.3 eV can differ, since a flatter band nearby can outweigh that state.", "The rest of the states lies in shells that aren't named, such as most elements' outer s, or in no orbital, as between the atoms. Most metals' empty p shells aren't projected on, so their neighbours' counts and shares take in part of that weight.", "The d shell of La is wide enough to take in part of the neighbours' states, so its weight in the filled states can be too high.", "The f shell of La is empty in the free atom, so its count is mixed in from other states, and its weight in the filled states depends much on the projection.", "The remaining notes are on the crystal's structure and ground state.", "In our tests on five chlorides and bromides, the gap in r²SCAN with a U was up to 1.5 eV too narrow. We have tested no fluoride, whose gap may be several eV too narrow.", "r²SCAN+U can choose the wrong magnetic order, or give one to a crystal that really has none."], "caution": "The crystal's structure or ground state is in some doubt; see the notes after the results.", "structure": {"cell": {"a": 9.185, "b": 6.924, "c": 7.85, "beta": 115.01}, "sites": [["La", "4e", 0, 0.4411, 0.25], ["Cu", "4a", 0, 0, 0], ["F", "4e", 0, 0.0927, 0.25], ["F", "8f", 0.0156, 0.311, 0.9692], ["F", "8f", 0.2231, 0.0278, 0.6159]], "relaxed_in": "r²SCAN+U (U = 3 eV on Cu)", "starting_structure": "a calculated one from the Alexandria database"}, "values": {"filled_shells": {"La 5d": {"electrons_per_atom": 0.9, "centre_eV": -3.26, "lower_mark_eV": -4.6, "upper_mark_eV": -1.8}, "La 4f": {"electrons_per_atom": 0.2, "centre_eV": -2.58, "lower_mark_eV": -3.9, "upper_mark_eV": -1.3}, "Cu 3d": {"electrons_per_atom": 9.1, "centre_eV": -2.69, "lower_mark_eV": -4.8, "upper_mark_eV": -0.7}, "F 2p": {"electrons_per_atom": 5.6, "centre_eV": -2.69, "lower_mark_eV": -4.3, "upper_mark_eV": -1.4}}, "shares_within_0.3_eV_of_the_valence_band_top_percent": {"Cu 3d": 59, "F 2p": 38, "La 5d": 1, "the rest": 2}, "shares_within_0.3_eV_of_the_conduction_band_bottom_percent": {"Cu 3d": 79, "F 2p": 15, "La 4f": 1, "La 5d": 1, "the rest": 5}, "shares_of_the_highest_filled_state_percent": {"Cu 3d": 56, "F 2p": 40, "La 5d": 1, "the rest": 2}, "shares_of_the_lowest_empty_state_percent": {"Cu 3d": 79, "F 2p": 14, "La 5d": 1, "La 4f": 1, "the rest": 5}}, "ground_state": {"method": "r²SCAN+U", "program": "our DFT code", "energy_above_hull_meV_per_atom": 101, "magnetic_order": "antiferromagnetic"}, "notes_on_the_results": {"notes": ["The remaining notes are on the crystal's structure and ground state.", "The electrons with a U may settle in several states, and this is the lowest that a search found in this cell."]}, "run_times": {"this_property": ["Our DFT code, r²SCAN+U single point with density of states (14 atoms, 100 k-points, 968-point k-mesh for the density of states, spin-polarised): 97 s on 16 vCPUs (AMD EPYC)."]}}